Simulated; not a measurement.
{"material": "Yb₃Ge₅ on AlGaAs₂(001)", "family": "semiconductors under one contact", "design": {"semiconductor": "AlGaAs2", "face": "(001)", "contact": "Yb3Ge5"}, "name": "Yb₃Ge₅ on AlGaAs₂(001)", "semiconductor": "AlGaAs2", "semiconductor_face": "(001)", "contact": "Yb3Ge5", "contact_structure": "AlB₂ type with ordered vacancies", "contact_space_group": "P-62m", "spin": "none, so any magnetic order is left out", "terminating_element": null, "segregated_element": null, "method": "Periodic cells of alternating semiconductor and contact, each with two interfaces and its own orientation of the contact, which takes the strain. The learned potential PET-MAD chose each cell's endings and arrangement. Our DFT code then relaxed all but the semiconductor's middle in r²SCAN (PAW, 480 eV). A barrier joins r²SCAN's Fermi level to the bulk's HSE06 band edges through the electrostatic potential in that middle, with spin–orbit coupling in the valence edge. It and the interface energy are means of the cell's two interfaces. The interface energy is against the bulk semiconductor and the strained contact, whose strain energy is r²SCAN's, at the chemical potentials given, which are in the middle of any range that is left free, and against the pure element for any added atoms. What any stress in that crystal adds to their difference is taken out. The comparison with measurements doesn't test that strain energy. The interface energy with no reservoir has each cell at the potentials that favour it least, of those that the two crystals allow with the difference between the two mixed elements held as given. A relaxation has settled once its forces are under 0.12 eV/Å and the next step promises under 0.03 eV, or once they are under 0.35 eV/Å and two steps have gained under 0.03 eV.", "check_against_measurements": {"summary": "The calculated electron barriers were compared with 84 published values, for cleanly laid metals and a few silicides on 16 semiconductors, and their difference between two semiconductors under one contact was 0.42 eV off (root mean square), or 0.38 eV without two partly finished cases. Diamond, SiC, GaN and ZnO were then set aside, as their barriers had been 0.6 to 1.2 eV off in separate checks of changing the contact, and on the other eleven it was 0.30 eV off, against 0.58 eV for predicting none, with barriers that were 0.16 eV too low on average, and nearly 0.4 eV on ZnS, ZnTe and CdTe. The difference between two contacts on one III–V crystal was worse than predicting none, and so was that between two nitrides or other such compounds on Si or Ge. On Ge, counting a later comparison, six of the seven contacts that were calculated under 0.35 eV measure 0.49 to 0.60. The ordered alloys, InAs, GaSb, AlSb, AlP, BP, BAs, BeTe, CdSe, the polar faces of CdS, compound contacts on any of these but Si and Ge, hole barriers, interface energies and the effect of changing the face are unchecked.", "properties": {"electron barrier": {"bar": "missed, with an error in a change of 0.42 eV, against a bar of 0.40 and 1.50 for predicting no change, once two partly finished cases are counted", "least_change_taken_as_resolved": "0.45 eV"}}, "failed": {"a barrier's change between two contacts on one III–V crystal": "an error in a change of 0.22 eV, against a bar of 0.40 and 0.17 for predicting no change", "a barrier's change between two nitrides or other such compounds on Si or Ge": "an error in a change of 0.36 eV, against a bar of 0.40 and 0.26 for predicting no change"}}, "notes": ["arsenic's chemical potential is against its layers as r²SCAN relaxed them, which lie much further apart than in grey arsenic", "every interface is clean and at 0 K; the search lets the outer 3 to 4 Å of each crystal mix, which for a reactive metal can take up most or all of the contact, as that may be only 11 Å thick", "the search is short and can miss the lowest arrangement, and the barriers have no image lowering or band bending", "the k-mesh is shifted to leave out the zone's centre, so states at a band's very edge aren't sampled; a negative barrier means that the Fermi level lies in the band, and its size is rough", "VASP supplied the band edges' small steps from the k-mesh to the true extrema, and the spin–orbit shift", "the two mixed elements' chemical potentials differ as the energies of formation of AlAs and GaAs do, or as nearly as the contact allows", "AlGaAs₂ is an ordered crystal, which stands for the alloy with equal parts", "a parent compound's calculated gap is 0.2 to 0.4 eV too narrow, so this crystal's is probably narrower than the real alloy's"], "caution": "Some of these results are doubtful; see the notes after them.", "electron_barrier_eV": 0.59, "hole_barrier_eV": 1.15, "hse06_band_gap_eV": 1.74, "interface_energy_J_per_m2": 0.01, "interface_energy_with_no_reservoir_J_per_m2": 0.71, "values_are": "means over the cells", "cells_without_a_result": 0, "barrier_standard_error_eV": 0.08, "barrier_standard_error_is": "from the 0.14 eV by which such a contact's cells usually scatter", "chemical_potentials_against_the_elements_eV": {"Al": -0.79, "Ga": -0.45, "As": -0.45, "Yb": -0.88, "Ge": -0.53}, "cells": [{"contact_face": "(11-21)", "contact_strains_percent": [4.9, -4.6], "area_angstrom2": 64.5, "formula": "Al16As36Ga16Ge20Yb17", "electron_barrier_eV": 0.58, "hole_barrier_eV": 1.16, "interface_energy_J_per_m2": -0.04, "k_mesh": [4, 4, 1], "largest_force_eV_per_angstrom": 0.077, "relaxation_settled": true, "thickest_mixed_layer_angstrom": 0.0, "contact_atoms": 37, "contact_atoms_over_3.6_angstrom_from_the_semiconductors": 25, "structure_from_the_learned_potential": {"lattice_angstrom": [[8.029, 0.0, 0.0], [0.0, 8.029, 0.0], [2.905, 0.795, 38.316]], "species": ["Ge", "Yb", "Yb", "Yb", "Ge", "Ge", "Ge", "Ge", "Ge", "Yb", "Yb", "Yb", "Yb", "As", "As", "As", "As", "Al", "Al", "Al", "Al", "As", "As", "As", "As", "Ga", "Ga", "Ga", "Ga", "As", "As", "As", "As", "Al", "Al", "Al", "Al", "As", "As", "As", "As", "Ga", "Ga", "Ga", "Ga", "As", "As", "As", "As", "Al", "Al", "Al", "Al", "As", "As", "As", "As", "Ga", "Ga", "Ga", "Ga", "As", "As", "As", "As", "Al", "Al", "Al", "Al", "As", "As", "As", "As", "Ga", "Ga", "Ga", "Ga", "As", "As", "As", "As", "Yb", "Yb", "Yb", "Yb", "Ge", "Ge", "Ge", "Ge", "Yb", "Yb", "Yb", "Ge", "Ge", "Ge", "Ge", "Ge", "Ge", "Ge", "Yb", "Yb", "Yb", "Ge", "Ge", "Ge"], "cartesian_positions_angstrom": [[5.886, 1.12, -16.897], [5.457, 5.717, -16.316], [2.852, 0.441, -16.18], [0.173, 3.213, -16.51], [2.852, 3.255, -14.865], [-0.184, 0.267, -15.487], [2.533, 5.583, -15.371], [5.364, 2.828, -15.041], [5.566, 0.216, -14.37], [0.081, 6.045, -12.988], [3.978, 5.98, -12.629], [8.043, 1.991, -12.788], [4.016, 2.002, -12.322], [1.967, 8.013, -11.523], [1.935, 4.02, -11.422], [6.088, 4.052, -11.528], [6.107, 8.015, -11.413], [1.95, 6.029, -9.938], [1.931, 2.006, -9.917], [6.104, 2.056, -9.92], [6.078, 5.992, -9.939], [4.014, 6.024, -8.58], [4.018, 2.01, -8.587], [0.001, 2.01, -8.445], [-0.002, 6.031, -8.475], [4.022, 8.027, -7.14], [4.012, 4.022, -7.138], [-0.007, -0.01, -7.044], [0.008, 4.035, -7.05], [6.002, 0.0, -5.667], [6.006, 4.015, -5.675], [2.029, 0.001, -5.676], [2.031, 4.014, -5.669], [6.022, 6.022, -4.256], [6.022, 2.007, -4.256], [2.007, 6.022, -4.256], [2.007, 2.007, -4.256], [0.0, 6.022, -2.844], [0.0, 2.007, -2.844], [4.015, 6.022, -2.844], [4.015, 2.007, -2.844], [0.0, 0.0, -1.422], [0.0, 4.015, -1.422], [4.015, 0.0, -1.422], [4.015, 4.015, -1.422], [6.022, 0.0, 0.0], [6.022, 4.015, 0.0], [2.007, 0.0, 0.0], [2.007, 4.015, 0.0], [6.022, 6.022, 1.411], [6.022, 2.007, 1.411], [2.007, 6.022, 1.411], [2.007, 2.007, 1.411], [0.0, 6.022, 2.822], [0.0, 2.007, 2.822], [4.015, 6.022, 2.822], [4.015, 2.007, 2.822], [0.0, 0.0, 4.245], [0.0, 4.015, 4.245], [4.015, 0.0, 4.245], [4.015, 4.015, 4.245], [6.019, 0.013, 5.68], [6.021, 3.995, 5.678], [2.008, 0.011, 5.685], [2.011, 3.992, 5.684], [6.037, 6.018, 7.039], [1.99, 6.016, 7.047], [6.023, 2.005, 7.115], [2.002, 2.002, 7.127], [4.015, 6.004, 8.442], [8.026, 6.004, 8.468], [4.016, 2.003, 8.575], [8.022, 2.016, 8.548], [4.005, 4.092, 9.934], [7.991, 4.06, 9.951], [7.952, 7.98, 9.896], [4.117, 7.932, 9.901], [1.953, 4.079, 11.451], [6.039, 4.057, 11.558], [1.966, 7.934, 11.462], [6.076, 7.931, 11.481], [7.989, 2.022, 12.658], [4.014, 1.988, 12.171], [7.993, 5.98, 13.072], [4.051, 5.977, 12.737], [2.558, 3.34, 14.417], [2.211, 0.226, 14.027], [8.3, 3.543, 15.458], [5.378, 0.605, 14.474], [2.549, 5.915, 16.229], [7.993, 0.56, 16.352], [5.281, 3.358, 16.084], [2.312, 2.515, 16.847], [7.574, 5.604, 16.711], [5.528, 6.375, 15.532], [4.307, 0.333, 16.794], [5.891, 1.398, 18.434], [3.156, 4.163, 18.609], [9.011, 6.395, 18.848], [8.139, 3.491, 18.886], [5.449, 6.281, 19.106], [2.842, 0.954, 19.399], [7.708, 0.358, 19.697], [5.197, 3.278, 19.818], [3.386, 6.961, 21.671]]}, "structure_relaxed_in_r2scan": {"lattice_angstrom": [[8.029, 0.0, 0.0], [0.0, 8.029, 0.0], [2.922, 0.906, 37.553]], "species": ["Ge", "Yb", "Yb", "Yb", "Ge", "Ge", "Ge", "Ge", "Ge", "Yb", "Yb", "Yb", "Yb", "As", "As", "As", "As", "Al", "Al", "Al", "Al", "As", "As", "As", "As", "Ga", "Ga", "Ga", "Ga", "As", "As", "As", "As", "Al", "Al", "Al", "Al", "As", "As", "As", "As", "Ga", "Ga", "Ga", "Ga", "As", "As", "As", "As", "Al", "Al", "Al", "Al", "As", "As", "As", "As", "Ga", "Ga", "Ga", "Ga", "As", "As", "As", "As", "Al", "Al", "Al", "Al", "As", "As", "As", "As", "Ga", "Ga", "Ga", "Ga", "As", "As", "As", "As", "Yb", "Yb", "Yb", "Yb", "Ge", "Ge", "Ge", "Ge", "Yb", "Yb", "Yb", "Ge", "Ge", "Ge", "Ge", "Ge", "Ge", "Ge", "Yb", "Yb", "Yb", "Ge", "Ge", "Ge"], "cartesian_positions_angstrom": [[5.851, 0.832, -16.781], [5.545, 5.666, -15.968], [2.924, 0.182, -16.016], [0.103, 3.053, -16.277], [2.837, 2.979, -14.976], [-0.136, 0.194, -15.331], [2.686, 5.422, -15.183], [5.39, 2.68, -14.999], [5.534, 0.123, -14.219], [0.135, 6.092, -12.954], [3.978, 6.074, -12.492], [7.993, 1.933, -12.726], [4.028, 2.032, -12.363], [1.976, 8.054, -11.523], [1.951, 4.033, -11.521], [6.085, 4.09, -11.575], [6.104, 8.04, -11.371], [1.943, 6.018, -9.967], [1.941, 2.056, -9.958], [6.081, 2.094, -9.94], [6.079, 5.992, -9.941], [4.006, 6.031, -8.589], [4.008, 2.038, -8.592], [0.001, 2.034, -8.48], [0.004, 6.034, -8.482], [4.016, 8.04, -7.161], [4.006, 4.037, -7.142], [-0.007, 0.011, -7.076], [0.01, 4.037, -7.062], [6.001, 0.004, -5.684], [6.006, 4.018, -5.683], [2.024, 0.006, -5.688], [2.026, 4.018, -5.67], [6.022, 6.022, -4.256], [6.022, 2.007, -4.256], [2.007, 6.022, -4.256], [2.007, 2.007, -4.256], [0.0, 6.022, -2.844], [0.0, 2.007, -2.844], [4.015, 6.022, -2.844], [4.015, 2.007, -2.844], [0.0, 0.0, -1.422], [0.0, 4.015, -1.422], [4.015, 0.0, -1.422], [4.015, 4.015, -1.422], [6.022, 0.0, 0.0], [6.022, 4.015, 0.0], [2.007, 0.0, 0.0], [2.007, 4.015, 0.0], [6.022, 6.022, 1.411], [6.022, 2.007, 1.411], [2.007, 6.022, 1.411], [2.007, 2.007, 1.411], [0.0, 6.022, 2.822], [0.0, 2.007, 2.822], [4.015, 6.022, 2.822], [4.015, 2.007, 2.822], [0.0, 0.0, 4.245], [0.0, 4.015, 4.245], [4.015, 0.0, 4.245], [4.015, 4.015, 4.245], [6.008, 0.01, 5.679], [6.01, 3.997, 5.674], [2.003, 0.006, 5.694], [2.007, 3.994, 5.683], [5.998, 6.014, 7.07], [1.97, 6.006, 7.094], [5.994, 2.006, 7.135], [1.973, 2.005, 7.154], [3.99, 5.991, 8.513], [7.983, 5.993, 8.49], [3.988, 2.009, 8.601], [7.983, 2.024, 8.567], [3.967, 4.059, 10.032], [7.916, 4.055, 10.013], [7.889, 7.982, 9.912], [4.094, 7.954, 9.96], [1.879, 4.082, 11.496], [5.968, 4.022, 11.655], [1.895, 7.926, 11.436], [6.048, 7.94, 11.522], [7.986, 2.016, 12.734], [3.886, 1.932, 12.297], [7.86, 5.945, 13.151], [3.972, 6.05, 12.776], [2.6, 3.637, 14.318], [1.883, -0.026, 13.922], [8.276, 3.663, 15.335], [5.558, 0.692, 14.349], [2.575, 6.03, 16.17], [7.923, 0.675, 16.121], [5.308, 3.381, 15.911], [2.374, 2.522, 16.584], [7.64, 5.788, 16.673], [5.547, 6.386, 15.38], [4.443, 0.439, 16.618], [6.009, 1.437, 18.397], [3.473, 4.061, 18.336], [10.113, 6.063, 19.131], [8.302, 3.586, 18.521], [5.442, 6.372, 18.773], [2.953, 0.988, 19.04], [8.03, -0.049, 19.027], [5.574, 3.54, 19.782], [3.442, 6.894, 21.278]]}}, {"contact_face": "(11-20)", "contact_strains_percent": [1.2, -4.0], "area_angstrom2": 96.7, "formula": "Al24As54Ga24Ge40Yb30", "electron_barrier_eV": 0.53, "hole_barrier_eV": 1.21, "interface_energy_J_per_m2": 0.04, "rough_electron_barriers_at_the_semiconductors_upper_and_lower_faces_from_the_field_in_its_middle_eV": [0.58, 0.48], "k_mesh": [4, 2, 1], "largest_force_eV_per_angstrom": 0.646, "relaxation_settled": false, "thickest_mixed_layer_angstrom": 0.0, "contact_atoms": 70, "contact_atoms_over_3.6_angstrom_from_the_semiconductors": 49, "structure_from_the_learned_potential": {"lattice_angstrom": [[8.029, 0.0, 0.0], [0.0, 12.044, 0.0], [-0.007, 3.97, 41.084]], "species": ["Ge", "Ge", "Ge", "Ge", "Ge", "Ge", "Ge", "Ge", "Ge", "Ge", "Yb", "Yb", "Yb", "Yb", "Yb", "Yb", "As", "As", "As", "As", "As", "As", "Al", "Al", "Al", "Al", "Al", "Al", "As", "As", "As", "As", "As", "As", "Ga", "Ga", "Ga", "Ga", "Ga", "Ga", "As", "As", "As", "As", "As", "As", "Al", "Al", "Al", "Al", "Al", "Al", "As", "As", "As", "As", "As", "As", "Ga", "Ga", "Ga", "Ga", "Ga", "Ga", "As", "As", "As", "As", "As", "As", "Al", "Al", "Al", "Al", "Al", "Al", "As", "As", "As", "As", "As", "As", "Ga", "Ga", "Ga", "Ga", "Ga", "Ga", "As", "As", "As", "As", "As", "As", "Al", "Al", "Al", "Al", "Al", "Al", "As", "As", "As", "As", "As", "As", "Ga", "Ga", "Ga", "Ga", "Ga", "Ga", "As", "As", "As", "As", "As", "As", "Yb", "Yb", "Yb", "Yb", "Yb", "Yb", "Ge", "Ge", "Ge", "Ge", "Ge", "Ge", "Ge", "Ge", "Ge", "Ge", "Yb", "Yb", "Yb", "Yb", "Yb", "Yb", "Ge", "Ge", "Ge", "Ge", "Ge", "Ge", "Ge", "Ge", "Ge", "Ge", "Yb", "Yb", "Yb", "Yb", "Yb", "Yb", "Ge", "Ge", "Ge", "Ge", "Ge", "Ge", "Ge", "Ge", "Ge", "Ge", "Yb", "Yb", "Yb", "Yb", "Yb", "Yb"], "cartesian_positions_angstrom": [[2.015, 6.054, -17.63], [6.029, 6.062, -17.587], [2.014, 10.146, -15.203], [6.029, 10.208, -15.102], [6.029, 1.876, -15.056], [2.013, 1.741, -15.043], [2.014, 6.273, -15.079], [6.03, 7.89, -14.111], [6.02, 4.163, -14.06], [2.016, 4.019, -14.043], [0.057, 10.041, -12.782], [3.971, 10.039, -12.782], [4.021, 1.992, -12.684], [8.037, 1.994, -12.684], [8.049, 6.052, -12.702], [4.008, 6.058, -12.703], [6.027, 12.028, -11.55], [2.012, 12.035, -11.498], [2.013, 8.056, -11.501], [2.018, 4.019, -11.346], [6.031, 8.094, -11.422], [6.034, 3.99, -11.41], [2.011, 10.048, -9.946], [2.01, 1.899, -9.913], [6.025, 1.881, -9.931], [6.024, 10.151, -9.93], [2.009, 6.144, -9.924], [6.023, 6.056, -9.929], [-0.002, 1.997, -8.522], [4.022, 1.996, -8.522], [0.004, 10.046, -8.53], [4.014, 10.047, -8.529], [4.017, 6.035, -8.528], [-0.001, 6.036, -8.529], [4.019, 4.015, -7.099], [-0.001, 4.016, -7.1], [8.022, 8.049, -7.088], [4.025, 8.05, -7.088], [0.002, 12.035, -7.078], [4.016, 12.035, -7.077], [6.024, -0.001, -5.667], [6.024, 4.014, -5.681], [6.024, 8.031, -5.668], [2.009, 0.0, -5.667], [2.01, 4.014, -5.685], [2.009, 8.03, -5.681], [6.022, 10.037, -4.256], [6.022, 2.007, -4.256], [6.022, 6.022, -4.256], [2.007, 10.037, -4.256], [2.007, 2.007, -4.256], [2.007, 6.022, -4.256], [0.0, 10.037, -2.844], [0.0, 2.007, -2.844], [0.0, 6.022, -2.844], [4.015, 10.037, -2.844], [4.015, 2.007, -2.844], [4.015, 6.022, -2.844], [0.0, 0.0, -1.422], [8.029, 4.015, -1.422], [8.029, 8.029, -1.422], [4.015, 12.044, -1.422], [4.015, 4.015, -1.422], [4.015, 8.029, -1.422], [6.022, 0.0, 0.0], [6.022, 4.015, 0.0], [6.022, 8.029, 0.0], [2.007, 0.0, 0.0], [2.007, 4.015, 0.0], [2.007, 8.029, 0.0], [6.022, 10.037, 1.411], [6.022, 2.007, 1.411], [6.022, 6.022, 1.411], [2.007, 10.037, 1.411], [2.007, 2.007, 1.411], [2.007, 6.022, 1.411], [0.0, 10.037, 2.822], [0.0, 2.007, 2.822], [0.0, 6.022, 2.822], [4.015, 10.037, 2.822], [4.015, 2.007, 2.822], [4.015, 6.022, 2.822], [0.0, 0.0, 4.245], [8.029, 4.015, 4.245], [8.029, 8.029, 4.245], [4.015, 12.044, 4.245], [4.015, 4.015, 4.245], [4.015, 8.029, 4.245], [6.023, -0.02, 5.68], [6.022, 4.021, 5.676], [6.022, 8.031, 5.674], [2.008, -0.009, 5.674], [2.008, 4.0, 5.676], [2.008, 8.043, 5.679], [2.005, 6.022, 7.061], [6.02, 2.0, 7.063], [6.02, 6.034, 7.087], [2.005, 1.987, 7.089], [6.02, 10.019, 7.11], [2.006, 10.048, 7.11], [3.999, 6.031, 8.485], [8.039, 6.031, 8.485], [8.015, 1.982, 8.488], [4.025, 1.982, 8.488], [4.013, 10.029, 8.54], [8.028, 10.03, 8.54], [4.083, 0.009, 9.958], [7.96, 0.009, 9.959], [0.068, 8.004, 9.955], [3.946, 8.003, 9.955], [4.016, 4.008, 9.875], [8.027, 4.007, 9.874], [2.009, 0.004, 11.405], [6.023, 8.006, 11.399], [6.024, 4.024, 11.39], [2.009, 3.991, 11.39], [2.008, 7.999, 11.592], [6.023, 12.056, 11.597], [4.02, 10.024, 12.752], [8.031, 10.028, 12.76], [8.016, 2.035, 12.838], [0.018, 5.979, 12.834], [4.037, 2.037, 12.837], [4.002, 5.982, 12.84], [6.025, 7.975, 14.22], [2.01, 12.084, 14.213], [2.008, 4.007, 14.348], [6.021, 4.013, 14.359], [2.014, 9.859, 15.261], [6.022, 10.192, 15.282], [6.024, 1.884, 15.532], [2.009, 6.142, 15.518], [2.011, 2.005, 15.715], [6.027, 6.012, 15.728], [4.015, 4.008, 16.859], [8.036, 4.008, 16.859], [4.023, 8.0, 16.746], [8.029, 8.004, 16.743], [4.026, 0.015, 16.743], [8.027, 0.013, 16.739], [6.024, 10.015, 17.81], [2.009, 10.046, 17.77], [6.023, 2.138, 18.178], [2.009, 2.168, 18.264], [6.025, 5.841, 18.288], [2.01, 5.897, 18.142], [6.021, 8.063, 19.3], [2.005, 8.08, 19.238], [6.023, -0.056, 19.28], [2.006, -0.048, 19.262], [3.999, 10.016, 20.668], [8.047, 10.016, 20.672], [4.029, 1.997, 20.68], [8.018, 1.998, 20.68], [3.996, 6.034, 20.68], [8.052, 6.034, 20.682], [6.021, 4.032, 21.948], [2.008, 4.019, 21.939], [6.018, 8.038, 22.019], [2.004, 7.996, 22.056], [6.018, 12.005, 21.988], [2.006, 12.037, 21.996], [6.019, 1.997, 23.394], [2.006, 2.038, 23.424], [6.021, 6.023, 23.446], [2.003, 5.982, 23.479], [4.037, 3.991, 24.596], [8.005, 3.991, 24.596], [4.015, 8.009, 24.672], [8.027, 8.013, 24.68], [4.018, 0.018, 24.633], [8.027, 0.016, 24.628]]}, "structure_relaxed_in_r2scan": {"lattice_angstrom": [[8.029, 0.0, 0.0], [0.0, 12.044, 0.0], [-0.062, 4.152, 40.342]], "species": ["Ge", "Ge", "Ge", "Ge", "Ge", "Ge", "Ge", "Ge", "Ge", "Ge", "Yb", "Yb", "Yb", "Yb", "Yb", "Yb", "As", "As", "As", "As", "As", "As", "Al", "Al", "Al", "Al", "Al", "Al", "As", "As", "As", "As", "As", "As", "Ga", "Ga", "Ga", "Ga", "Ga", "Ga", "As", "As", "As", "As", "As", "As", "Al", "Al", "Al", "Al", "Al", "Al", "As", "As", "As", "As", "As", "As", "Ga", "Ga", "Ga", "Ga", "Ga", "Ga", "As", "As", "As", "As", "As", "As", "Al", "Al", "Al", "Al", "Al", "Al", "As", "As", "As", "As", "As", "As", "Ga", "Ga", "Ga", "Ga", "Ga", "Ga", "As", "As", "As", "As", "As", "As", "Al", "Al", "Al", "Al", "Al", "Al", "As", "As", "As", "As", "As", "As", "Ga", "Ga", "Ga", "Ga", "Ga", "Ga", "As", "As", "As", "As", "As", "As", "Yb", "Yb", "Yb", "Yb", "Yb", "Yb", "Ge", "Ge", "Ge", "Ge", "Ge", "Ge", "Ge", "Ge", "Ge", "Ge", "Yb", "Yb", "Yb", "Yb", "Yb", "Yb", "Ge", "Ge", "Ge", "Ge", "Ge", "Ge", "Ge", "Ge", "Ge", "Ge", "Yb", "Yb", "Yb", "Yb", "Yb", "Yb", "Ge", "Ge", "Ge", "Ge", "Ge", "Ge", "Ge", "Ge", "Ge", "Ge", "Yb", "Yb", "Yb", "Yb", "Yb", "Yb"], "cartesian_positions_angstrom": [[2.08, 5.937, -17.068], [6.096, 5.927, -16.025], [2.08, 10.044, -14.959], [6.095, 10.108, -14.948], [6.093, 1.675, -14.95], [2.081, 1.71, -14.95], [2.08, 7.753, -14.1], [6.096, 7.759, -14.212], [6.101, 4.098, -14.26], [2.076, 4.075, -14.145], [0.057, 9.995, -12.738], [4.102, 9.997, -12.739], [4.102, 2.013, -12.719], [8.085, 2.013, -12.72], [8.07, 5.936, -12.798], [4.121, 5.932, -12.803], [6.093, 12.036, -11.563], [2.078, 12.013, -11.573], [2.083, 8.022, -11.512], [2.081, 3.97, -11.466], [6.095, 8.022, -11.439], [6.092, 3.953, -11.392], [2.073, 10.135, -9.976], [2.073, 1.871, -9.983], [6.088, 1.9, -9.944], [6.087, 10.109, -9.972], [2.075, 6.01, -9.991], [6.088, 6.008, -9.967], [0.076, 1.984, -8.537], [4.069, 1.983, -8.537], [0.067, 10.02, -8.555], [4.078, 10.021, -8.554], [4.074, 6.026, -8.563], [0.072, 6.027, -8.564], [4.039, 4.012, -7.134], [0.044, 4.013, -7.133], [8.074, 8.027, -7.119], [4.04, 8.027, -7.119], [0.046, 12.025, -7.112], [4.039, 12.026, -7.112], [6.055, 0.002, -5.69], [6.053, 4.009, -5.703], [6.054, 8.029, -5.693], [2.04, -0.002, -5.671], [2.04, 4.011, -5.685], [2.04, 8.029, -5.675], [6.022, 10.037, -4.256], [6.022, 2.007, -4.256], [6.022, 6.022, -4.256], [2.007, 10.037, -4.256], [2.007, 2.007, -4.256], [2.007, 6.022, -4.256], [0.0, 10.037, -2.844], [0.0, 2.007, -2.844], [0.0, 6.022, -2.844], [4.015, 10.037, -2.844], [4.015, 2.007, -2.844], [4.015, 6.022, -2.844], [0.0, 0.0, -1.422], [8.029, 4.015, -1.422], [8.029, 8.029, -1.422], [4.015, 12.044, -1.422], [4.015, 4.015, -1.422], [4.015, 8.029, -1.422], [6.022, 0.0, 0.0], [6.022, 4.015, 0.0], [6.022, 8.029, 0.0], [2.007, 0.0, 0.0], [2.007, 4.015, 0.0], [2.007, 8.029, 0.0], [6.022, 10.037, 1.411], [6.022, 2.007, 1.411], [6.022, 6.022, 1.411], [2.007, 10.037, 1.411], [2.007, 2.007, 1.411], [2.007, 6.022, 1.411], [0.0, 10.037, 2.822], [0.0, 2.007, 2.822], [0.0, 6.022, 2.822], [4.015, 10.037, 2.822], [4.015, 2.007, 2.822], [4.015, 6.022, 2.822], [0.0, 0.0, 4.245], [8.029, 4.015, 4.245], [8.029, 8.029, 4.245], [4.015, 12.044, 4.245], [4.015, 4.015, 4.245], [4.015, 8.029, 4.245], [6.022, -0.01, 5.697], [6.022, 4.011, 5.709], [6.022, 8.055, 5.697], [2.007, 0.0, 5.701], [2.007, 4.001, 5.708], [2.007, 8.037, 5.709], [2.013, 6.024, 7.137], [6.026, 1.989, 7.147], [6.026, 6.047, 7.129], [2.012, 1.988, 7.166], [6.025, 10.043, 7.179], [2.012, 10.052, 7.174], [4.025, 6.045, 8.58], [8.029, 6.047, 8.579], [8.021, 1.985, 8.609], [4.033, 1.984, 8.608], [4.018, 10.053, 8.654], [8.035, 10.053, 8.652], [4.133, 0.02, 10.137], [7.932, 0.02, 10.136], [0.097, 8.024, 10.078], [3.938, 8.023, 10.077], [4.009, 4.023, 9.994], [8.055, 4.025, 9.994], [2.019, 0.033, 11.664], [6.033, 8.019, 11.648], [6.032, 4.04, 11.554], [2.017, 4.005, 11.501], [2.018, 8.006, 11.681], [6.032, 12.073, 11.786], [4.006, 10.044, 12.962], [8.061, 10.044, 12.956], [8.058, 2.084, 12.989], [0.045, 5.997, 12.976], [4.011, 2.085, 12.991], [3.998, 5.995, 12.971], [6.036, 8.053, 14.228], [2.021, 11.974, 14.277], [2.019, 4.093, 14.346], [6.036, 4.009, 14.291], [2.015, 8.514, 14.758], [6.037, 10.396, 15.314], [6.035, 1.828, 15.502], [2.022, 6.208, 15.653], [2.019, 2.056, 15.709], [6.031, 6.022, 15.648], [4.04, 4.064, 16.691], [8.028, 4.067, 16.69], [4.166, 7.971, 16.794], [7.902, 7.96, 16.801], [3.982, 0.088, 16.774], [8.088, 0.091, 16.776], [6.039, 10.065, 17.822], [2.019, 9.966, 17.207], [6.034, 2.218, 17.993], [2.017, 2.409, 18.275], [6.037, 4.495, 18.986], [2.02, 5.794, 18.149], [6.034, 7.925, 19.177], [2.022, 8.145, 19.008], [6.033, 0.076, 19.198], [2.019, -0.001, 19.133], [4.015, 10.072, 20.331], [8.053, 10.071, 20.332], [4.052, 1.987, 20.45], [8.016, 1.983, 20.451], [4.011, 6.157, 20.458], [8.057, 6.161, 20.457], [6.039, 4.052, 21.446], [2.018, 4.066, 21.211], [6.033, 8.309, 21.668], [2.021, 8.145, 21.56], [6.036, 11.832, 21.693], [2.02, 12.0, 21.623], [6.034, 2.035, 22.87], [2.018, 2.116, 22.859], [6.03, 6.063, 22.862], [2.018, 5.972, 22.91], [4.019, 4.018, 24.004], [8.046, 4.021, 24.004], [3.99, 7.964, 23.948], [8.074, 7.959, 23.94], [4.003, 0.156, 23.972], [8.065, 0.158, 23.974]]}}, {"contact_face": "(11-20)", "contact_strains_percent": [1.2, -4.0], "area_angstrom2": 96.7, "formula": "Al24As54Ga24Ge40Yb30", "electron_barrier_eV": 0.65, "hole_barrier_eV": 1.09, "interface_energy_J_per_m2": 0.03, "rough_electron_barriers_at_the_semiconductors_upper_and_lower_faces_from_the_field_in_its_middle_eV": [0.79, 0.51], "k_mesh": [4, 2, 1], "largest_force_eV_per_angstrom": 0.584, "relaxation_settled": false, "thickest_mixed_layer_angstrom": 0.0, "contact_atoms": 70, "contact_atoms_over_3.6_angstrom_from_the_semiconductors": 50, "structure_from_the_learned_potential": {"lattice_angstrom": [[0.0, 8.029, 0.0], [-12.044, 0.0, 0.0], [3.885, -0.005, 41.071]], "species": ["Ge", "Ge", "Ge", "Ge", "Ge", "Ge", "Ge", "Ge", "Ge", "Ge", "Yb", "Yb", "Yb", "Yb", "Yb", "Yb", "As", "As", "As", "As", "As", "As", "Al", "Al", "Al", "Al", "Al", "Al", "As", "As", "As", "As", "As", "As", "Ga", "Ga", "Ga", "Ga", "Ga", "Ga", "As", "As", "As", "As", "As", "As", "Al", "Al", "Al", "Al", "Al", "Al", "As", "As", "As", "As", "As", "As", "Ga", "Ga", "Ga", "Ga", "Ga", "Ga", "As", "As", "As", "As", "As", "As", "Al", "Al", "Al", "Al", "Al", "Al", "As", "As", "As", "As", "As", "As", "Ga", "Ga", "Ga", "Ga", "Ga", "Ga", "As", "As", "As", "As", "As", "As", "Al", "Al", "Al", "Al", "Al", "Al", "As", "As", "As", "As", "As", "As", "Ga", "Ga", "Ga", "Ga", "Ga", "Ga", "As", "As", "As", "As", "As", "As", "Yb", "Yb", "Yb", "Yb", "Yb", "Yb", "Ge", "Ge", "Ge", "Ge", "Ge", "Ge", "Ge", "Ge", "Ge", "Ge", "Yb", "Yb", "Yb", "Yb", "Yb", "Yb", "Ge", "Ge", "Ge", "Ge", "Ge", "Ge", "Ge", "Ge", "Ge", "Ge", "Yb", "Yb", "Yb", "Yb", "Yb", "Yb", "Ge", "Ge", "Ge", "Ge", "Ge", "Ge", "Ge", "Ge", "Ge", "Ge", "Yb", "Yb", "Yb", "Yb", "Yb", "Yb"], "cartesian_positions_angstrom": [[-12.073, 0.008, -17.577], [-12.073, 4.022, -17.574], [-4.155, 4.024, -15.092], [-7.882, 4.022, -15.079], [-7.881, 8.037, -15.078], [-4.157, 8.038, -15.091], [-1.844, 4.022, -14.157], [-10.186, 4.024, -14.128], [-10.185, 8.038, -14.127], [-1.846, 8.036, -14.155], [-4.025, 6.03, -12.736], [-4.025, 2.016, -12.736], [-8.0, 2.015, -12.724], [-8.0, 6.029, -12.724], [-12.042, 6.03, -12.73], [-12.042, 2.015, -12.73], [-6.012, 8.037, -11.492], [-6.012, 4.022, -11.492], [-2.014, 4.023, -11.436], [-2.014, 0.009, -11.435], [-10.006, 0.008, -11.434], [-10.006, 4.023, -11.434], [-6.014, 6.031, -9.968], [-6.015, 2.016, -9.968], [-10.019, 6.03, -9.908], [-10.019, 2.016, -9.908], [-2.023, 2.016, -9.91], [-2.023, 6.03, -9.91], [-12.044, 6.026, -8.532], [-12.043, 2.012, -8.532], [-8.008, 6.026, -8.528], [-4.03, 2.011, -8.523], [-8.008, 2.011, -8.528], [-4.03, 6.026, -8.523], [-8.026, 4.019, -7.094], [-8.026, 8.033, -7.094], [-4.015, 4.018, -7.091], [-4.015, 8.033, -7.091], [-12.042, 8.034, -7.083], [-12.042, 4.019, -7.083], [-10.032, 0.0, -5.678], [-10.032, 4.015, -5.678], [-6.021, 0.0, -5.677], [-6.021, 4.015, -5.676], [-2.006, 0.0, -5.678], [-2.007, 4.015, -5.678], [-10.037, 6.022, -4.256], [-10.037, 2.007, -4.256], [-6.022, 6.022, -4.256], [-6.022, 2.007, -4.256], [-2.007, 6.022, -4.256], [-2.007, 2.007, -4.256], [-8.029, 6.022, -2.844], [-8.029, 2.007, -2.844], [-4.015, 6.022, -2.844], [-4.015, 2.007, -2.844], [-12.044, 6.022, -2.844], [-12.044, 2.007, -2.844], [-8.029, 0.0, -1.422], [-8.029, 4.015, -1.422], [-4.015, 0.0, -1.422], [-4.015, 4.015, -1.422], [0.0, 0.0, -1.422], [0.0, 4.015, -1.422], [-10.037, 0.0, 0.0], [-10.037, 4.015, 0.0], [-6.022, 0.0, 0.0], [-6.022, 4.015, 0.0], [-2.007, 0.0, 0.0], [-2.007, 4.015, 0.0], [-10.037, 6.022, 1.411], [-10.037, 2.007, 1.411], [-6.022, 6.022, 1.411], [-6.022, 2.007, 1.411], [-2.007, 6.022, 1.411], [-2.007, 2.007, 1.411], [-8.029, 6.022, 2.822], [-8.029, 2.007, 2.822], [-4.015, 6.022, 2.822], [-4.015, 2.007, 2.822], [-12.044, 6.022, 2.822], [-12.044, 2.007, 2.822], [-8.029, 0.0, 4.245], [-8.029, 4.015, 4.245], [-4.015, 0.0, 4.245], [-4.015, 4.015, 4.245], [0.0, 0.0, 4.245], [0.0, 4.015, 4.245], [-10.037, -0.004, 5.664], [-10.037, 4.011, 5.664], [-6.029, -0.004, 5.682], [-6.029, 4.011, 5.682], [-2.001, -0.004, 5.678], [-2.001, 4.011, 5.678], [-10.046, 6.018, 7.069], [-10.046, 2.003, 7.069], [-1.988, 6.018, 7.092], [-1.988, 2.003, 7.092], [-6.041, 2.003, 7.099], [-6.042, 6.018, 7.099], [0.023, 1.999, 8.514], [0.023, 6.014, 8.514], [-8.066, 2.0, 8.509], [-8.066, 6.015, 8.509], [-4.011, 6.014, 8.483], [-4.012, 1.999, 8.483], [-11.979, 8.021, 9.947], [-11.979, 4.006, 9.947], [-8.113, 8.022, 9.94], [-8.113, 4.007, 9.94], [-4.001, 8.021, 9.903], [-4.001, 4.006, 9.903], [-6.042, 4.004, 11.386], [-6.042, 8.019, 11.386], [-1.978, 8.02, 11.42], [-1.978, 4.005, 11.42], [-10.048, 4.008, 11.596], [-10.048, 8.023, 11.596], [-7.992, 2.001, 12.766], [-7.991, 6.015, 12.766], [-4.035, 1.999, 12.775], [-4.035, 6.013, 12.775], [-12.091, 2.0, 12.863], [-12.091, 6.015, 12.863], [-2.193, 4.013, 14.396], [-2.193, 8.028, 14.396], [-5.966, 4.014, 14.374], [-5.966, 8.028, 14.374], [-8.245, 8.029, 15.286], [-8.245, 4.014, 15.286], [-12.011, 4.013, 15.427], [-12.011, 8.028, 15.427], [-4.09, 0.001, 15.948], [-4.09, 4.016, 15.948], [-2.031, 6.021, 16.867], [-2.031, 2.006, 16.867], [-6.103, 6.02, 16.893], [-6.103, 2.006, 16.893], [-10.155, 6.019, 16.724], [-10.155, 2.004, 16.724], [-8.126, 8.026, 17.859], [-8.126, 4.012, 17.859], [-0.212, 8.03, 18.12], [-0.212, 4.015, 18.119], [-3.868, 8.026, 18.449], [-3.868, 4.012, 18.449], [-6.163, 8.033, 19.374], [-6.163, 4.018, 19.374], [-10.115, 8.028, 19.28], [-10.116, 4.013, 19.28], [-8.172, 6.02, 20.677], [-8.172, 2.005, 20.677], [-12.193, 6.021, 20.63], [-12.193, 2.007, 20.63], [-4.156, 6.022, 20.813], [-4.156, 2.007, 20.813], [-2.13, 8.031, 21.971], [-2.13, 4.016, 21.971], [-6.199, 8.029, 22.025], [-6.2, 4.015, 22.026], [-10.177, 8.028, 21.98], [-10.176, 4.013, 21.981], [-0.142, 8.036, 23.421], [-0.142, 4.021, 23.421], [-4.151, 8.038, 23.438], [-4.152, 4.023, 23.438], [-2.139, 6.026, 24.621], [-2.139, 2.013, 24.621], [-6.157, 6.026, 24.615], [-6.157, 2.011, 24.615], [-10.196, 6.026, 24.583], [-10.196, 2.01, 24.583]]}, "structure_relaxed_in_r2scan": {"lattice_angstrom": [[0.0, 8.029, 0.0], [-12.044, 0.0, 0.0], [3.854, -0.002, 40.425]], "species": ["Ge", "Ge", "Ge", "Ge", "Ge", "Ge", "Ge", "Ge", "Ge", "Ge", "Yb", "Yb", "Yb", "Yb", "Yb", "Yb", "As", "As", "As", "As", "As", "As", "Al", "Al", "Al", "Al", "Al", "Al", "As", "As", "As", "As", "As", "As", "Ga", "Ga", "Ga", "Ga", "Ga", "Ga", "As", "As", "As", "As", "As", "As", "Al", "Al", "Al", "Al", "Al", "Al", "As", "As", "As", "As", "As", "As", "Ga", "Ga", "Ga", "Ga", "Ga", "Ga", "As", "As", "As", "As", "As", "As", "Al", "Al", "Al", "Al", "Al", "Al", "As", "As", "As", "As", "As", "As", "Ga", "Ga", "Ga", "Ga", "Ga", "Ga", "As", "As", "As", "As", "As", "As", "Al", "Al", "Al", "Al", "Al", "Al", "As", "As", "As", "As", "As", "As", "Ga", "Ga", "Ga", "Ga", "Ga", "Ga", "As", "As", "As", "As", "As", "As", "Yb", "Yb", "Yb", "Yb", "Yb", "Yb", "Ge", "Ge", "Ge", "Ge", "Ge", "Ge", "Ge", "Ge", "Ge", "Ge", "Yb", "Yb", "Yb", "Yb", "Yb", "Yb", "Ge", "Ge", "Ge", "Ge", "Ge", "Ge", "Ge", "Ge", "Ge", "Ge", "Yb", "Yb", "Yb", "Yb", "Yb", "Yb", "Ge", "Ge", "Ge", "Ge", "Ge", "Ge", "Ge", "Ge", "Ge", "Ge", "Yb", "Yb", "Yb", "Yb", "Yb", "Yb"], "cartesian_positions_angstrom": [[-12.06, 0.001, -15.705], [-12.06, 4.016, -15.667], [-4.343, 4.016, -14.986], [-7.688, 4.016, -15.002], [-7.704, 8.03, -15.008], [-4.328, 8.031, -14.991], [-1.961, 4.013, -14.157], [-10.084, 4.016, -14.2], [-10.095, 8.031, -14.215], [-1.95, 8.028, -14.17], [-3.973, 6.026, -12.748], [-3.973, 2.005, -12.748], [-8.07, 2.005, -12.763], [-8.07, 6.026, -12.763], [-12.027, 6.024, -12.867], [-12.027, 2.005, -12.867], [-6.02, 8.029, -11.579], [-6.021, 4.014, -11.583], [-1.97, 4.015, -11.479], [-1.971, -0.0, -11.478], [-10.058, -0.0, -11.471], [-10.058, 4.014, -11.474], [-6.022, 6.021, -10.041], [-6.022, 2.007, -10.041], [-10.042, 6.025, -9.955], [-10.042, 2.005, -9.955], [-1.988, 2.005, -9.958], [-1.988, 6.025, -9.958], [-12.04, 6.021, -8.535], [-12.04, 2.008, -8.535], [-8.013, 6.021, -8.57], [-4.022, 2.007, -8.579], [-8.013, 2.008, -8.57], [-4.022, 6.021, -8.579], [-8.021, 4.014, -7.132], [-8.021, 8.029, -7.133], [-4.016, 4.014, -7.136], [-4.016, 8.029, -7.137], [-12.042, 8.029, -7.1], [-12.043, 4.014, -7.099], [-10.026, 0.0, -5.688], [-10.026, 4.015, -5.687], [-6.018, 0.0, -5.692], [-6.018, 4.015, -5.692], [-2.015, 0.0, -5.688], [-2.015, 4.015, -5.687], [-10.037, 6.022, -4.256], [-10.037, 2.007, -4.256], [-6.022, 6.022, -4.256], [-6.022, 2.007, -4.256], [-2.007, 6.022, -4.256], [-2.007, 2.007, -4.256], [-8.029, 6.022, -2.844], [-8.029, 2.007, -2.844], [-4.015, 6.022, -2.844], [-4.015, 2.007, -2.844], [-12.044, 6.022, -2.844], [-12.044, 2.007, -2.844], [-8.029, 0.0, -1.422], [-8.029, 4.015, -1.422], [-4.015, 0.0, -1.422], [-4.015, 4.015, -1.422], [0.0, 0.0, -1.422], [0.0, 4.015, -1.422], [-10.037, 0.0, 0.0], [-10.037, 4.015, 0.0], [-6.022, 0.0, 0.0], [-6.022, 4.015, 0.0], [-2.007, 0.0, 0.0], [-2.007, 4.015, 0.0], [-10.037, 6.022, 1.411], [-10.037, 2.007, 1.411], [-6.022, 6.022, 1.411], [-6.022, 2.007, 1.411], [-2.007, 6.022, 1.411], [-2.007, 2.007, 1.411], [-8.029, 6.022, 2.822], [-8.029, 2.007, 2.822], [-4.015, 6.022, 2.822], [-4.015, 2.007, 2.822], [-12.044, 6.022, 2.822], [-12.044, 2.007, 2.822], [-8.029, 0.0, 4.245], [-8.029, 4.015, 4.245], [-4.015, 0.0, 4.245], [-4.015, 4.015, 4.245], [0.0, 0.0, 4.245], [0.0, 4.015, 4.245], [-10.032, -0.002, 5.683], [-10.032, 4.013, 5.683], [-6.027, -0.002, 5.706], [-6.027, 4.013, 5.706], [-2.002, -0.002, 5.7], [-2.002, 4.013, 5.7], [-10.03, 6.02, 7.124], [-10.03, 2.005, 7.124], [-1.974, 6.02, 7.152], [-1.974, 2.005, 7.152], [-6.042, 2.005, 7.16], [-6.042, 6.02, 7.16], [0.044, 2.004, 8.586], [0.044, 6.019, 8.586], [-8.058, 2.004, 8.609], [-8.059, 6.019, 8.609], [-4.006, 6.019, 8.568], [-4.006, 2.004, 8.568], [-11.949, 8.026, 10.046], [-11.949, 4.011, 10.046], [-8.136, 8.026, 10.074], [-8.136, 4.011, 10.074], [-3.985, 8.026, 10.01], [-3.985, 4.011, 10.01], [-6.032, 4.011, 11.539], [-6.033, 8.026, 11.54], [-1.959, 8.025, 11.515], [-1.959, 4.011, 11.515], [-10.052, 4.011, 11.757], [-10.052, 8.026, 11.757], [-7.963, 2.004, 12.897], [-7.963, 6.019, 12.897], [-4.03, 2.004, 12.923], [-4.03, 6.018, 12.923], [-12.174, 2.004, 12.978], [-12.174, 6.018, 12.978], [-2.235, 4.011, 14.422], [-2.235, 8.026, 14.422], [-6.006, 4.012, 14.419], [-6.005, 8.026, 14.418], [-8.341, 8.027, 15.295], [-8.341, 4.012, 15.296], [-11.982, 4.012, 15.437], [-11.982, 8.027, 15.436], [-4.113, -0.003, 16.053], [-4.113, 4.012, 16.053], [-2.041, 6.02, 16.693], [-2.041, 2.005, 16.693], [-6.131, 6.02, 16.844], [-6.131, 2.005, 16.844], [-10.198, 6.02, 16.801], [-10.198, 2.005, 16.801], [-8.121, 8.027, 17.85], [-8.121, 4.012, 17.852], [-0.388, 8.027, 18.057], [-0.389, 4.012, 18.057], [-3.532, 8.028, 18.561], [-3.531, 4.013, 18.561], [-6.008, 8.028, 19.245], [-6.007, 4.013, 19.244], [-10.222, 8.028, 19.215], [-10.223, 4.013, 19.214], [-8.176, 6.021, 20.352], [-8.176, 2.007, 20.352], [-12.127, 6.02, 20.46], [-12.127, 2.005, 20.46], [-4.294, 6.02, 20.642], [-4.294, 2.006, 20.642], [-2.159, 8.027, 21.248], [-2.159, 4.012, 21.247], [-6.432, 8.028, 21.743], [-6.429, 4.013, 21.739], [-9.961, 8.027, 21.729], [-9.965, 4.013, 21.725], [-0.176, 8.028, 22.891], [-0.182, 4.013, 22.892], [-4.138, 8.026, 22.892], [-4.133, 4.012, 22.894], [-2.152, 6.024, 23.892], [-2.152, 2.002, 23.892], [-6.09, 6.015, 24.002], [-6.09, 2.01, 24.002], [-10.31, 6.016, 24.023], [-10.31, 2.01, 24.023]]}}], "notes_on_the_results": {"notes": ["in cells 1, 2 and 3 the two interfaces together are rich in the semiconductor's anions, as the search could choose among a face's endings and add atoms; a real contact with fewer to draw on could have another barrier", "the relaxation of cells 2 and 3 stopped before it had settled, so those values aren't a fully relaxed interface's", "in cell 1 part of the thin contact has sheared or left its crystal's sites, and the interface energy includes what that gained", "a negative interface energy may mean that the two crystals gain by reacting, or may come from where a free chemical potential was put in its range. The barrier is that of the arrangements found, and another search could give a different one", "the search could add or remove atoms at the chemical potentials given, as if from a reservoir, and the interface energy includes what that gained; had the two crystals been their only source, with pure elements left over or the alloy's proportions shifted, the same cells would give 0.71 J/m², or less if those elements reacted in turn", "the learned potential has this contact's own cell up to 6% from r²SCAN's, so its choice of cells is less sure", "along (001) this ordered alloy is a stack of pure planes, and the search tried only three of each face's four endings, so which parent compound's layer meets the contact, and a surplus of up to a plane, may come from that limit or from only a slight preference"]}, "run_times": ["structure search with the learned potential PET-MAD, 3 runs (105 to 172 atoms): 473 to 764 s each on 16 vCPUs (AMD EPYC, Intel Xeon).", "r²SCAN relaxation in our DFT code, 3 runs (105 to 172 atoms): 1,357 to 5,903 s each on 16 vCPUs (AMD EPYC, Intel Xeon).", "r²SCAN single point in our DFT code (105 atoms): 1,130 s on 16 vCPUs (AMD EPYC).", "r²SCAN single point in our DFT code, 2 runs (172 atoms): 741 to 817 s each on 60 vCPUs (AMD EPYC).", "r²SCAN relaxation of the bulk contact, strained and unstrained, in our DFT code, 3 runs (8 atoms): 108 to 138 s each on 4 vCPUs (AMD EPYC)."]}